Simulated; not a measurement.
{"what": "Decomposition of Al(C2H5)2(hfac) in the gas", "formula": "AlC9H11O2F6", "abbreviations": {"hfac": "hexafluoroacetylacetonate, C5HO2F6"}, "about": "The first step by which one uncharged molecule falls into two, in the gas, which competes with atomic layer deposition. Routes of several steps, chains of radicals, reactions between molecules and those on surfaces weren't searched, and any of them can be far faster. The molecule is a precursor, a co-reactant or a possible by-product of a cycle that deposits a conductor, and may never have been made. Formulas show which atoms are joined, and no multiple bonds.", "method": {"program": "The DFT code, in Gaussian basis sets, with all electrons and scalar relativity (X2C), but for the values that are marked as in plane waves.", "search": "The learned potential OrbMol-v2 searched each species' shapes, conformers and spins. It also ranked the breaking of every bond outside a ring, and the usual eliminations, in which an atom or group moves through a ring of up to six to another that then leaves. It sought the saddles of up to six with low products. DFT followed the loss of each ligand from a metal, and what the potential found likeliest of the rest. Retro-ene steps, those that break two bonds of a ring, and most within one alkyl group weren't searched.", "structures": "The lowest few forms of each low spin, and the saddles, were relaxed in PBE0-D3(BJ), which also gave the harmonic vibrations. That used x2c-TZVPPall on C and H, and the energies' basis on other atoms.", "energies": "Single points on those structures, each with a search for lower electronic states, in x2c-TZVPPall (quadruple zeta from K on) with added diffuse functions, and with no counterpoise correction. Open shells are unrestricted, and so is a singlet where that lowers it. Each species has the spin that is lowest in ωB97M-V, which is the main method, and a saddle has the molecule's. ωB97M(2) is a double hybrid, which can fail badly for a partly filled d shell.", "CCSD(T)": "On restricted Hartree–Fock orbitals, in x2c-TZVPPall, plus MP2's change on going to x2c-QZVPPall with added diffuse functions. Hf to Hg instead have cc-pwCVTZ-PP and cc-pwCVQZ-PP, with core potentials. The valence is correlated, with any shells just under it. It isn't extrapolated to a complete basis.", "plane_waves": "Four functionals that are used on metals' surfaces are shown for comparison, and enter no rate. They are PAW single points on the same structures and spins, with 10 Å or more between periodic images, and cutoffs centred on 510 or 570 eV. RPBE has no dispersion, and optB88-vdW is close kin to rev-vdW-DF2, so their agreement shows little.", "thermal_terms": "An ideal gas of rigid rotors with unscaled harmonic vibrations, in one conformer. The entropy of modes under about 100 cm⁻¹ is damped by Grimme's formula. All the methods share these terms, and the spin–orbit shift.", "charges_and_bond_orders": "Intrinsic charges come from the DFT code's own form of intrinsic atomic orbitals, and bond orders are Wiberg–Mayer indices in similar orbitals.", "rates": "A channel with a saddle has transition-state theory's rate, with no tunnelling. One without is a rough ceiling, as no path was calculated: the equilibrium constant, times the rate at which its products would rejoin at every collision of hard spheres 5 Å across. That ceiling and kT/h cap every channel. A barrier to rejoining, a change of spin or the need to line up can make the real rate lower by powers of ten. Each is then slowed to 100 Pa of N2 by Lindemann and Hinshelwood's formula, with strong collisions and harmonic states. They're forward rates alone, and an error of 10 kJ/mol changes one 8-fold at 300 °C. The shared entropies' error can be tenfold too, and isn't in the spread."}, "check_against_measurements": "On 36 measured main-group bond enthalpies (nearly all to H, halogens or alkyls, and none of them to Ga or In), ωB97M-V is off by a mean of 10 kJ/mol (3.1%), and passes the marks that were set beforehand. A check on 9 measured activation energies (of β-hydride elimination from alkyls of B, Al and Ga, and of the decay of SiH4, Si2H6 and GeH4) missed its marks, as only 5 gave a saddle in PBE0. With ωB97M-V added for such saddles, 9 of the same cases give one, and ωB97M-V is off by a mean of 10 kJ/mol (6.3%), and most on Si2H6, whose saddle lies under its products. Its changes between like molecules are 83% off, and too few are clear for a verdict. Those had too few cases like this molecule's fastest channel to check it. Against 5 measured rates of silanes' and aluminium alkyls' eliminations at high pressure, the rates were off by a mean factor of 18.1 in ωB97M-V, 19.8 in PBE0-D3(BJ) and 86.0 in r²SCAN-D4. As free-energy barriers, in ωB97M-V, 8 differences between them of over 0.2 eV (0.68 on average) were 29% off, and 100% had the right sign. So ωB97M-V missed our pass mark (tenfold, with differences under 50% off and 85% right in sign). No transition metal's rate was checked, nor the slowing at low pressure.", "searched": {"starts_of_the_molecule": 36, "channels_ranked_by_the_learned_potential": 20, "saddles_sought": 6, "saddles_that_it_found": 5}, "doubts": ["Some of these results are doubtful; see the notes after them."], "channels": [{"reaction": "Al(C2H5)2(hfac) → Al(C2H5)(hfac) + C2H5", "how": "a ligand leaves the metal", "products_less_the_molecule": {"enthalpy_at_298_K_kJ_per_mol": {"ωB97M-V": 236.6, "PBE0-D3(BJ)": 223.3, "r²SCAN-D4": 211.8, "ωB97M(2)": 243.5}, "agreement": "They agree on its sign, and span 32 kJ/mol, or 13% of ωB97M-V's.", "the_same_in_plane_waves": {"rev-vdW-DF2": 227.3, "r²SCAN+rVV10": 211.5, "optB88-vdW": 228.1, "RPBE": 196.8}, "PBE0-D3(BJ)_entropy_at_298_K_and_1_bar_J_per_mol_K": 194}, "ceiling_on_the_forward_rate_at_300_°C": {"log10_per_s_in_100_Pa_of_N2": {"ωB97M-V": -1.4, "PBE0-D3(BJ)": -0.2, "r²SCAN-D4": 0.9, "ωB97M(2)": -2.0}, "in_ωB97M-V": {"at_high_pressure": {"log10_per_s": -1.4, "Arrhenius_energy_kJ_per_mol": 237, "log10_of_the_prefactor_per_s": 20.2}, "log10_of_the_share_of_10_Pa_of_this_reactant_that_this_step_alone_would_split_at_equilibrium": -3.6}}}, {"reaction": "Al(C2H5)2(hfac) → AlH(C2H5)(hfac) + C2H4", "how": "H moves from C to Al through a ring of 4 atoms, and the bond between that Al and C breaks", "products_less_the_molecule": {"enthalpy_at_298_K_kJ_per_mol": {"ωB97M-V": 126.1, "PBE0-D3(BJ)": 138.6, "r²SCAN-D4": 131.4, "ωB97M(2)": 125.3, "CCSD(T)": 120.1}, "agreement": "They agree on its sign, and span 18 kJ/mol, or 15% of ωB97M-V's.", "the_same_in_plane_waves": {"rev-vdW-DF2": 117.1, "r²SCAN+rVV10": 132.5, "optB88-vdW": 116.0, "RPBE": 97.4}, "PBE0-D3(BJ)_entropy_at_298_K_and_1_bar_J_per_mol_K": 159}, "saddle": {"notes": "It's the lowest of 32 tries with the learned potential, refined in PBE0-D3(BJ). Only the potential's own saddle, which lies close by, was followed downhill to both sides.", "over_the_molecule": {"enthalpy_at_298_K_kJ_per_mol": {"ωB97M-V": 218.0, "PBE0-D3(BJ)": 208.9, "r²SCAN-D4": 197.2, "ωB97M(2)": 222.1, "CCSD(T)": 220.5}, "agreement": "They agree on its sign, and span 25 kJ/mol, or 11% of ωB97M-V's.", "the_same_in_plane_waves": {"rev-vdW-DF2": 189.1, "r²SCAN+rVV10": 197.3, "optB88-vdW": 191.5, "RPBE": 193.2}, "PBE0-D3(BJ)_entropy_at_298_K_and_1_bar_J_per_mol_K": -5}, "in_PBE0-D3(BJ)": {"imaginary_wavenumber_cm⁻¹": 630, "breaking": [{"bond": "C–H", "length_Å": 1.617, "PBE0_order": 0.32}, {"bond": "Al–C", "length_Å": 2.206, "PBE0_order": 0.34}], "forming": [{"bond": "Al–H", "length_Å": 1.682, "PBE0_order": 0.45}], "atoms_Å": "Al 0.000 0.000 0.000; C -0.607 -0.862 -1.938; H 0.005 -1.743 -2.070; H -0.509 -0.072 -2.670; C -1.758 -0.931 -1.153; H -2.589 -0.258 -1.331; H -2.054 -1.873 -0.703; H -1.636 -0.246 0.306; C 0.646 1.743 -0.603; H 0.788 2.379 0.277; H -0.147 2.220 -1.190; C 1.934 1.691 -1.425; H 2.761 1.258 -0.855; H 1.815 1.078 -2.322; H 2.256 2.684 -1.751; O 0.119 0.226 1.942; C 0.407 -0.635 2.797; C 0.978 -1.884 2.533; H 1.200 -2.570 3.332; C 1.320 -2.187 1.231; O 1.121 -1.469 0.207; C 2.039 -3.502 0.916; F 2.238 -4.241 2.006; F 1.316 -4.220 0.056; F 3.223 -3.255 0.360; C 0.079 -0.240 4.243; F 0.520 -1.142 5.121; F 0.631 0.932 4.540; F -1.241 -0.131 4.391"}}, "forward_rate_at_300_°C": {"log10_per_s_in_100_Pa_of_N2": {"ωB97M-V": -6.9, "PBE0-D3(BJ)": -6.1, "r²SCAN-D4": -5.0, "ωB97M(2)": -7.3, "CCSD(T)": -7.1}, "in_ωB97M-V": {"at_high_pressure": {"log10_per_s": -6.9, "Arrhenius_energy_kJ_per_mol": 225, "log10_of_the_prefactor_per_s": 13.6}, "log10_of_the_share_of_10_Pa_of_this_reactant_that_this_step_alone_would_split_at_equilibrium": 0.0}}}, {"reaction": "Al(C2H5)2(hfac) → Al(C2H5)2 + hfac", "how": "a ligand leaves the metal", "products_less_the_molecule": {"enthalpy_at_298_K_kJ_per_mol": {"ωB97M-V": 593.4, "PBE0-D3(BJ)": 568.8, "r²SCAN-D4": 573.8, "ωB97M(2)": 588.4, "CCSD(T)": 585.3}, "agreement": "They agree on its sign, and span 25 kJ/mol, or 4% of ωB97M-V's.", "the_same_in_plane_waves": {"rev-vdW-DF2": 562.9, "r²SCAN+rVV10": 577.5, "optB88-vdW": 568.0, "RPBE": 500.1}, "PBE0-D3(BJ)_entropy_at_298_K_and_1_bar_J_per_mol_K": 233}, "ceiling_on_the_forward_rate_at_300_°C": {"log10_per_s_in_100_Pa_of_N2": {"ωB97M-V": -32.0, "PBE0-D3(BJ)": -29.8, "r²SCAN-D4": -30.2, "ωB97M(2)": -31.6, "CCSD(T)": -31.3}, "in_ωB97M-V": {"at_high_pressure": {"log10_per_s": -32.0, "Arrhenius_energy_kJ_per_mol": 594, "log10_of_the_prefactor_per_s": 22.1}, "log10_of_the_share_of_10_Pa_of_this_reactant_that_this_step_alone_would_split_at_equilibrium": -18.8}}}, {"reaction": "Al(C2H5)2(hfac) → Al(CF2C(O)CHC(CF3)O)(C2H5) + CH3CH2F", "how": "an elimination", "products_less_the_molecule": {"enthalpy_at_298_K_kJ_per_mol": {"ωB97M-V": 112.6, "PBE0-D3(BJ)": 111.5, "r²SCAN-D4": 120.0, "ωB97M(2)": 112.9, "CCSD(T)": 102.1}, "agreement": "They agree on its sign, and span 18 kJ/mol, or 16% of ωB97M-V's.", "the_same_in_plane_waves": {"rev-vdW-DF2": 97.3, "r²SCAN+rVV10": 120.5, "optB88-vdW": 100.3, "RPBE": 72.9}, "PBE0-D3(BJ)_entropy_at_298_K_and_1_bar_J_per_mol_K": 177}, "saddle": "In 24 tries the learned potential found no saddle that joins these, which doesn't show that there is none. It has no rate."}], "these_channels_together": {"conditions": "10 Pa of the vapour in 100 Pa of N2. In ωB97M-V at 300 °C the fastest is Al(C2H5)2(hfac) → Al(C2H5)(hfac) + C2H5, which has only a ceiling. It's for single molecules, with no oligomer counted.", "fastest_of_them_at_300_°C": "the same in every method", "log10_of_the_ceiling_on_the_forward_rate_per_s": {"100 °C": {"ωB97M-V": -13.0, "PBE0-D3(BJ)": -11.1, "r²SCAN-D4": -9.5, "ωB97M(2)": -13.9}, "200 °C": {"ωB97M-V": -5.9, "PBE0-D3(BJ)": -4.5, "r²SCAN-D4": -3.2, "ωB97M(2)": -6.7}, "300 °C": {"ωB97M-V": -1.4, "PBE0-D3(BJ)": -0.2, "r²SCAN-D4": 0.9, "ωB97M(2)": -2.0}, "400 °C": {"ωB97M-V": 1.8, "PBE0-D3(BJ)": 2.9, "r²SCAN-D4": 3.8, "ωB97M(2)": 1.3}}, "spread_across_methods_in_powers_of_ten": {"100 °C": 4.4, "200 °C": 3.5, "300 °C": 2.9, "400 °C": 2.5}, "°C_at_which_the_ceiling_on_the_forward_rate_reaches_0.01_per_s": {"ωB97M-V": 285, "PBE0-D3(BJ)": 255, "r²SCAN-D4": 225, "ωB97M(2)": 300}, "°C_at_which_Al(C2H5)2(hfac) → Al(C2H5)(hfac) + C2H5_alone_would_split_1%_of_10_Pa_of_its_reactant_at_equilibrium": {"ωB97M-V": 400, "PBE0-D3(BJ)": 360, "r²SCAN-D4": 330, "ωB97M(2)": 420}}, "species": [{"species": "Al(C2H5)2(hfac)", "spin_in_ωB97M-V": "singlet", "in_PBE0-D3(BJ)": {"ligands": [{"ligand": "C2H5", "count": 2, "distances_Å": {"Al–C": [1.953]}, "summed_bond_order": 0.79, "intrinsic_charge_e": -0.39}, {"ligand": "hfac", "count": 1, "distances_Å": {"Al–O": [1.878, 1.879]}, "summed_bond_order": 0.9, "intrinsic_charge_e": -0.43}], "centre's_charge_e": {"intrinsic": 1.21, "Bader": 2.4}, "dipole_moment_D": 0.87, "highest_filled_level_eV": -6.94, "orbital_gap_eV": 3.54, "zero_point_energy_kJ_per_mol": 519.4, "entropy_at_298_K_J_per_mol_K": 604, "atoms_Å": "Al 0.000 0.000 0.000; C -0.685 -0.997 -1.533; H 0.037 -0.928 -2.356; H -1.588 -0.501 -1.909; C -0.988 -2.466 -1.230; H -1.371 -3.004 -2.102; H -0.095 -3.000 -0.895; H -1.738 -2.568 -0.441; C 0.535 1.876 0.092; H -0.313 2.503 -0.207; H 1.307 2.067 -0.663; C 1.040 2.307 1.471; H 0.276 2.169 2.241; H 1.915 1.728 1.779; H 1.332 3.361 1.500; O -1.142 -0.336 1.452; C -0.897 -1.020 2.476; C 0.286 -1.687 2.767; H 0.381 -2.245 3.683; C 1.348 -1.631 1.872; O 1.374 -1.021 0.775; C 2.653 -2.370 2.197; F 2.595 -2.999 3.369; F 2.908 -3.272 1.252; F 3.664 -1.506 2.238; C -2.066 -1.082 3.471; F -1.779 -1.827 4.536; F -2.367 0.144 3.889; F -3.138 -1.600 2.877"}}, {"species": "Al(C2H5)(hfac)", "spin_in_ωB97M-V": "doublet", "in_PBE0-D3(BJ)": {"ligands": [{"ligand": "C2H5", "count": 1, "distances_Å": {"Al–C": [1.926]}, "summed_bond_order": 0.88, "intrinsic_charge_e": -0.3}, {"ligand": "hfac", "count": 1, "distances_Å": {"Al–O": [1.719, 1.719]}, "summed_bond_order": 1.38, "intrinsic_charge_e": -1.12}], "centre's_charge_e": {"intrinsic": 1.42, "Bader": 2.41}, "atoms_Å": "Al 0.000 0.000 0.000; C -1.259 -1.053 1.008; H -1.106 -0.831 2.070; H -2.262 -0.673 0.784; C -1.183 -2.560 0.751; H -0.204 -2.967 1.009; H -1.926 -3.098 1.342; H -1.362 -2.802 -0.298; O 1.084 -0.576 -1.203; C 1.915 0.267 -1.842; C 1.981 1.626 -1.605; H 2.687 2.207 -2.178; C 1.198 2.287 -0.678; O 0.278 1.693 0.103; C 1.293 3.761 -0.444; F 0.122 4.374 -0.678; F 1.619 4.038 0.828; F 2.211 4.332 -1.229; C 2.775 -0.420 -2.853; F 3.536 -1.371 -2.288; F 3.593 0.434 -3.474; F 2.038 -1.033 -3.793"}}, {"species": "C2H5", "spin_in_ωB97M-V": "doublet", "in_PBE0-D3(BJ)": {"bond_lengths_Å": {"C–H": [1.08, 1.09, 1.1], "C–C": [1.48]}, "atoms_Å": "C 0.000 0.000 0.000; H -0.534 0.409 0.847; H -0.582 -0.301 -0.861; C 1.445 -0.302 0.085; H 1.968 0.394 0.744; H 1.925 -0.270 -0.895; H 1.629 -1.309 0.488"}}, {"species": "Al(C2H5)2", "spin_in_ωB97M-V": "doublet", "in_PBE0-D3(BJ)": {"ligands": [{"ligand": "C2H5", "count": 2, "distances_Å": {"Al–C": [1.984]}, "summed_bond_order": 0.85, "intrinsic_charge_e": -0.35}], "centre's_charge_e": {"intrinsic": 0.71, "Bader": 1.47}, "atoms_Å": "Al 0.000 0.000 0.000; C -1.220 0.244 1.545; H -0.840 -0.403 2.347; H -2.203 -0.171 1.297; C -1.346 1.685 2.040; H -0.376 2.104 2.318; H -1.764 2.341 1.272; H -1.996 1.764 2.917; C 1.224 1.495 -0.439; H 1.787 1.693 0.484; H 0.583 2.378 -0.569; C 2.173 1.340 -1.622; H 2.839 0.484 -1.492; H 2.802 2.222 -1.766; H 1.628 1.175 -2.554"}}, {"species": "hfac", "spin_in_ωB97M-V": "doublet", "in_PBE0-D3(BJ)": {"bond_lengths_Å": {"C–O": [1.21], "C–C": [1.45, 1.55], "C–H": [1.08], "C–F": [1.32, 1.33, 1.34]}, "atoms_Å": "O 0.000 0.000 0.000; C 0.477 -0.516 -0.986; C -0.218 -1.626 -1.615; H -1.144 -1.882 -1.111; C 0.162 -2.397 -2.779; O 1.160 -2.242 -3.441; C -0.850 -3.508 -3.155; F -0.460 -4.177 -4.219; F -0.988 -4.362 -2.133; F -2.050 -2.968 -3.398; C 1.816 0.031 -1.541; F 2.754 -0.915 -1.517; F 2.228 1.045 -0.800; F 1.662 0.462 -2.792"}}, {"species": "AlH(C2H5)(hfac)", "spin_in_ωB97M-V": "singlet", "in_PBE0-D3(BJ)": {"ligands": [{"ligand": "C2H5", "count": 1, "distances_Å": {"Al–C": [1.95]}, "summed_bond_order": 0.8, "intrinsic_charge_e": -0.39}, {"ligand": "H", "count": 1, "distances_Å": {"Al–H": [1.58]}, "summed_bond_order": 0.89, "intrinsic_charge_e": -0.25}, {"ligand": "hfac", "count": 1, "distances_Å": {"Al–O": [1.871, 1.871]}, "summed_bond_order": 0.9, "intrinsic_charge_e": -0.43}], "centre's_charge_e": {"intrinsic": 1.07, "Bader": 2.39}, "atoms_Å": "Al 0.000 0.000 0.000; C 1.871 0.100 0.539; H 2.137 1.151 0.707; H 2.500 -0.219 -0.300; C 2.204 -0.726 1.783; H 1.991 -1.788 1.632; H 3.259 -0.653 2.064; H 1.623 -0.402 2.651; H -0.666 0.730 -1.233; O -1.057 0.316 1.511; C -1.704 -0.529 2.178; C -1.828 -1.886 1.903; H -2.414 -2.516 2.549; C -1.201 -2.423 0.786; O -0.493 -1.804 -0.048; C -1.346 -3.920 0.481; F -0.148 -4.498 0.486; F -1.890 -4.087 -0.721; F -2.112 -4.541 1.376; C -2.406 0.063 3.409; F -1.501 0.588 4.231; F -3.096 -0.857 4.081; F -3.245 1.023 3.035"}}, {"species": "C2H4", "spin_in_ωB97M-V": "singlet", "in_PBE0-D3(BJ)": {"bond_lengths_Å": {"C–H": [1.08], "C–C": [1.32]}, "atoms_Å": "C 0.000 0.000 0.000; H 0.339 -0.491 0.905; H 0.673 0.726 -0.442; C -1.177 -0.274 -0.539; H -1.516 0.216 -1.444; H -1.849 -1.000 -0.097"}}, {"species": "Al(CF2C(O)CHC(CF3)O)(C2H5)", "spin_in_ωB97M-V": "singlet", "in_PBE0-D3(BJ)": {"ligands": [{"ligand": "C2H5", "count": 1, "distances_Å": {"Al–C": [1.929]}, "summed_bond_order": 0.87, "intrinsic_charge_e": -0.31}, {"ligand": "CF2C(O)CHC(CF3)O", "count": 1, "distances_Å": {"Al–O": [1.706, 1.721]}, "summed_bond_order": 1.4, "intrinsic_charge_e": -1.1}], "centre's_charge_e": {"intrinsic": 1.41, "Bader": 2.41}, "atoms_Å": "Al 0.000 0.000 0.000; C -0.669 -1.408 1.136; H -0.102 -1.380 2.072; H -1.694 -1.144 1.421; C -0.625 -2.806 0.517; H -1.211 -2.862 -0.402; H 0.393 -3.105 0.262; H -1.023 -3.556 1.204; O 0.180 1.652 0.383; C 0.663 2.558 -0.508; C 1.052 2.148 -1.843; H 1.428 2.909 -2.509; C 0.974 0.891 -2.301; O 0.534 -0.189 -1.625; C 1.395 0.532 -3.700; F 0.376 -0.002 -4.388; F 1.834 1.588 -4.388; F 2.377 -0.380 -3.689; C 0.770 3.833 -0.121; F 0.440 4.277 1.067; F 1.221 4.804 -0.889"}}, {"species": "CH3CH2F", "spin_in_ωB97M-V": "singlet", "in_PBE0-D3(BJ)": {"bond_lengths_Å": {"C–H": [1.09], "C–C": [1.5], "C–F": [1.39]}, "atoms_Å": "C 0.000 0.000 0.000; H -0.692 0.595 0.597; H -0.277 0.092 -1.051; H 1.004 0.409 0.128; C -0.023 -1.439 0.434; H 0.658 -2.052 -0.163; H 0.242 -1.548 1.489; F -1.297 -1.966 0.273"}}], "relaxed_again_in_plane_waves": {"method": "From the same search, relaxed in rev-vdW-DF2 with the spin held, and with vibrations by finite differences. Its entropy is harmonic, at 1 bar, with softer modes raised to 50 cm⁻¹.", "species": [{"species": "Al(C2H5)2(hfac)", "in_rev-vdW-DF2": {"spin": "singlet", "entropy_at_298_K_J_per_mol_K": 636, "wavenumbers_cm⁻¹_(imaginary_as_negative)": "15 17 27 28 36 59 69 92 98 110 138 147 183 214 228 240 244 263 273 289 302 339 344 378 487 489 504 505 562 564 578 611 617 648 651 714 718 755 792 813 895 910 928 940 941 977 986 1087 1101 1103 1120 1131 1151 1187 1192 1211 1214 1220 1312 1363 1364 1396 1399 1450 1450 1455 1462 1471 1534 1615 2911 2913 2920 2921 2942 2943 2973 2973 2981 2981 3169"}}]}, "notes_on_the_results": {"doubts": ["The total lacks Al(C2H5)2(hfac) → Al(CF2C(O)CHC(CF3)O)(C2H5) + CH3CH2F, which has no rate but may be faster."]}, "run_times": ["search over shapes, conformers and spins, with the learned potential OrbMol-v2 (29 atoms): 140 s on 16 vCPUs (Intel Xeon).", "rev-vdW-DF2 relaxations and vibrations in plane waves, in the DFT code (29 atoms): 2,519 s on 16 vCPUs (AMD EPYC).", "single points in four functionals in plane waves, in the DFT code, 6 runs (21 to 29 atoms): 92 to 264 s each on 16 vCPUs (AMD EPYC).", "PBE0-D3(BJ) relaxations and vibrations, in the DFT code, 3 runs (22 to 29 atoms): 275 to 458 s each on 16 vCPUs (AMD EPYC).", "single points in four functionals, with PBE0's charges and bond orders, in the DFT code, 4 runs (22 to 29 atoms): 118 to 211 s each on 16 vCPUs (AMD EPYC).", "survey of the ways to fall apart, with the learned potential OrbMol-v2 (29 atoms): 160 s on 16 vCPUs (AMD EPYC).", "CCSD(T) in a triple-zeta basis, and MP2 in a quadruple-zeta one, in the DFT code, 5 runs (14 to 29 atoms): 37 to 71 s each on one H200.", "search over shapes, conformers and spins, with the learned potential OrbMol-v2, 8 runs (6 to 23 atoms): 13 to 157 s each on 4 vCPUs (AMD EPYC, Intel Xeon).", "CCSD(T), with no result as it ran out of memory: 23 s on one H100.", "CCSD(T), not tried on CPUs once it had given no value on a GPU: 2 s on 4 vCPUs (AMD EPYC).", "PBE0-D3(BJ) relaxations and vibrations, in the DFT code, 4 runs (6 to 15 atoms): 13 to 181 s each on 4 vCPUs (AMD EPYC).", "single points in four functionals, with PBE0's charges and bond orders, in the DFT code, 4 runs (6 to 15 atoms): 10 to 95 s each on 4 vCPUs (AMD EPYC).", "CCSD(T) in a triple-zeta basis, and MP2 in a quadruple-zeta one, in the DFT code, 2 runs (6 to 7 atoms): 8 to 9 s each on 4 vCPUs (AMD EPYC).", "single points in four functionals in plane waves, in the DFT code, 5 runs (6 to 15 atoms): 59 to 186 s each on 8 vCPUs (AMD EPYC).", "CCSD(T) in a triple-zeta basis, and MP2 in a quadruple-zeta one, in the DFT code (15 atoms): 203 s on 16 vCPUs (AMD EPYC).", "PBE0-D3(BJ) relaxations and vibrations, in the DFT code, 2 runs (14 to 21 atoms): 176 to 453 s each on 8 vCPUs (AMD EPYC).", "single points in four functionals, with PBE0's charges and bond orders, in the DFT code, 2 runs (14 to 21 atoms): 72 to 206 s each on 8 vCPUs (AMD EPYC).", "search for a saddle point, with the learned potential OrbMol-v2, 6 runs (29 atoms): 184 to 908 s each on 16 vCPUs (AMD EPYC, Intel Xeon).", "PBE0-D3(BJ) saddle search and vibrations, in the DFT code (29 atoms): 273 s on 16 vCPUs (AMD EPYC).", "single points in four functionals in plane waves, in the DFT code, in which at least one calculation stopped for want of memory (21 atoms): 171 s on 8 vCPUs (AMD EPYC).", "CCSD(T) in a triple-zeta basis, and MP2 in a quadruple-zeta one, in the DFT code (8 atoms): 15 s on 8 vCPUs (AMD EPYC)."]}